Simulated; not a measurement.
{"formula": "Cd4BeSe5", "space_group": "I-4", "property": "point defect", "of": {"defect": "interstitial Be"}, "method": {"name": "HSE06 supercell at one k-point, with the atoms held where r²SCAN+rVV10 left them after a search in PBEsol, and corrected for its size", "program": "VASP 6.6.1, with our DFT code for the band gap and the permittivities, and pydefect 0.10.1 for the correction"}, "notes": ["Charges from +2 to 0 were calculated, in a supercell of 50 atoms whose images lie 11.0 Å apart. There, at one mean-value k-point, away from Γ, VASP relaxed seven defect structures with PBEsol, and then, with r²SCAN+rVV10, the best at each charge that the defect held. A relaxation stops, often at its first step in the second functional, once it is predicted to gain under 4 meV more in the first or 8 meV in the second, and that gain is counted. One that runs out of steps may have up to 50 meV left. The size correction (after Kumagai and Oba) uses a static permittivity of 9.7 to 9.8 by axis.", "Only its likeliest places were calculated, so a lower one may have been missed. Only the nearest neighbours are listed, so longer bonds may be left out.", "A shallow level's depth isn't the hybrid's own, since the model takes its mass and permittivity from the study in r²SCAN.", "The remaining notes are on the crystal's structure and ground state.", "The gap in r²SCAN+rVV10 is typically 20 to 30% too narrow, by our tests."], "caution": "Some of these results are doubtful; see the notes after them.", "structure": {"cell": {"a": 9.291, "c": 5.929}, "sites": [["Cd", "8g", 0.1036, 0.2903, 0.4995], ["Be", "2a", 0, 0, 0], ["Se", "2c", 0, 0.5, 0.25], ["Se", "8g", 0.085, 0.8198, 0.7844]], "relaxed_in": "r²SCAN+rVV10", "starting_structure": "a calculated one, made by putting other elements into a structure from the Materials Project or the Crystallography Open Database and relaxing it with the learned potential PET-OMat"}, "values": {"host_band_gap_eV": 1.97, "stable_charges": [2, 1, 0], "further_charges_may_be_stable": true, "transition_levels": [{"charges": "+2/+1", "above_valence_band_eV": 1.89, "below_conduction_band_eV": 0.08, "kind": "shallow donor"}, {"charges": "+1/0", "above_valence_band_eV": 1.95, "below_conduction_band_eV": 0.02, "kind": "shallow donor"}]}, "ground_state": {"method": "r²SCAN+rVV10", "program": "our DFT code", "energy_above_hull_meV_per_atom": 15, "magnetic_order": "none"}, "notes_on_the_results": {"notes": ["VASP then ran HSE06 on two of the defect's structures and on the perfect cell, with the atoms held. Those are the states that were stable in r²SCAN or might become so, and the hybrid hasn't tested any other charge. The valence-band top is the perfect cell's highest level, moved by r²SCAN's step from its k-point to the true top, and the gap of 2.0 eV is HSE06's by our DFT code.", "As the Fermi level rises through the gap, the defect's charge goes from +2 to +1, then 0. (+2/+1) is shallow: no deeper state of its electron was found, and a hydrogen-like model with a calculated band mass of 0.14 free-electron masses binds it by roughly 0.079 eV. (+1/0) is shallow: no deeper state of its electron was found, and a hydrogen-like model with a calculated band mass of 0.14 free-electron masses binds it by roughly 0.02 eV. No negative state was found to be stable in the gap.", "Counting from the valence-band top, the study from r²SCAN+rVV10's energies, in the same gap, has (+2/+1) shallow, about 0.079 eV from the conduction-band bottom by a hydrogen-like model; (+1/0) shallow, about 0.02 eV from the conduction-band bottom by a hydrogen-like model.", "At a charge of +2, it has 4 Se at 2.33 Å.", "In HSE06 some of the charge is in a band at a charge of +1, so that state is left out.", "No run was made at a negative charge, since the search stops where PBEsol shows no level of the defect's own for more electrons, so such a state isn't ruled out.", "These further numbers aren't settled. A state at a charge of +1 isn't counted, since some of the charge is in a band. If it is counted, then by HSE06's own states, at +2 and +1, (+2/+1) lies 0.43 eV inside the conduction band. The energy of so spread an electron depends on the cell. At its one k-point, the perfect crystal's lowest empty level lies 1.01 eV above the conduction-band bottom, and the electron gains up to 0.10 eV by exchange with itself."], "on_the_method": {"known_error": "This sort of defect wasn't checked systematically, but donors' levels deeper than 0.1 eV were 0.3 eV from measured ones on average, and anion vacancies' 0.5 eV."}}, "run_times": {"this_property": ["Our DFT code, r²SCAN single point, 2 runs (10 atoms): 8 s (32 k-points) and 23 s (160 k-points) on 4 vCPUs (AMD EPYC).", "Our DFT code, r²SCAN single point with band energies, 2 runs (10 atoms, 32 k-points): 9 s (bands at 3 k-points) and 19 s (bands at 42 k-points) on 4 vCPUs (AMD EPYC).", "Our DFT code, HSE06 single point (10 atoms, 45 k-points): 55 s on 16 vCPUs (AMD EPYC).", "Our DFT code, r²SCAN single point with band energies (10 atoms, 5×5×5 k-mesh, bands at 4 k-points): 18 s on 4 vCPUs (AMD EPYC).", "Our DFT code, r²SCAN DFPT Γ-point phonons, permittivity and Born charges with their ground state (10 atoms, 81 k-points, 192-point k-mesh for the density and further k-points of its own for the field's response): 1.8 min on 16 vCPUs (AMD EPYC).", "pydefect, finite-size charge corrections, 8 runs: 2 to 3 s each on 4 vCPUs (AMD EPYC), summing to 19 s.", "Its runs, timed or not, include those on the perfect crystal, and the semilocal search for the defect's structures."]}}